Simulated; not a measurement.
{"material": "amorphous Al₈₉La₁₁ oxide", "nominal_atomic_percent": {"Al": 35.6, "La": 4.4, "O": 60.0}, "how_its_cells_were_made": "The learned potential PET-MAD-S 1.6 cooled 6 melts of about 100 atoms (starting temperature 3100 to 3500 K) at 69 to 77 K/ps, with its pressure corrected to DFT's, to 45% of their starting temperature, and then to 300 K in a few ps. VASP, in r²SCAN+rVV10 without spin, then relaxed each glass's atoms and volume at 0 K. Springs kept the hot anions from pairing. So fast a quench leaves more disorder than a real glass has, and the composition may really crystallise or unmix.", "cell": "Number 6 of 6. One cell's values scatter about the glass's.", "atoms_in_the_cell": {"Al": 36, "La": 4, "O": 60}, "structure": {"method": "A learned potential's quench, last relaxed in r²SCAN+rVV10 by our DFT code.", "cubic_cell_side_angstrom": 10.446, "positions_angstrom": {"Al": [[1.66, 1.46, 1.39], [5.41, 5.56, 2.68], [4.09, 6.82, 5.07], [2.28, 2.75, 3.66], [10.34, 1.64, 7.58], [2.9, 5.39, 8.59], [9.27, 8.99, 7.29], [8.34, 6.15, 6.7], [1.0, 8.02, 2.56], [7.63, 1.71, 1.47], [2.32, 5.47, 3.78], [8.07, 7.63, 2.1], [2.87, 2.21, 9.08], [5.73, 8.65, 3.12], [4.59, 9.94, 8.7], [1.63, 10.11, 7.83], [8.47, 3.11, 9.42], [8.43, 7.43, 9.43], [2.97, 3.96, 0.82], [5.76, 4.84, 5.8], [8.8, 8.59, 4.49], [6.51, 10.06, 6.31], [9.52, 0.08, 10.04], [8.0, 5.37, 4.1], [5.8, 2.13, 7.92], [5.7, 3.35, 0.3], [0.9, 6.72, 6.28], [6.88, 9.53, 10.18], [9.98, 0.69, 2.89], [4.5, 0.81, 1.2], [3.58, 3.38, 6.27], [10.35, 5.8, 8.73], [5.6, 7.36, 7.87], [0.8, 9.62, 5.18], [10.3, 3.99, 5.33], [1.91, 9.51, 10.35]], "La": [[3.72, 0.01, 4.43], [4.11, 7.21, 0.47], [7.63, 2.19, 5.06], [10.11, 4.75, 1.64]], "O": [[7.0, 1.07, 7.24], [8.4, 9.3, 8.91], [4.74, 8.37, 4.52], [5.95, 7.17, 2.15], [5.31, 9.17, 7.22], [9.53, 4.28, 8.72], [0.81, 1.95, 2.98], [5.58, 8.4, 9.47], [10.36, 10.37, 7.02], [9.71, 6.42, 10.26], [2.64, 4.1, 2.53], [3.9, 6.22, 3.3], [1.45, 4.11, 4.65], [2.94, 3.73, 7.93], [9.85, 2.55, 6.2], [5.91, 2.06, 1.51], [10.42, 8.17, 5.77], [7.44, 8.83, 3.32], [8.24, 5.9, 2.41], [9.69, 8.2, 2.73], [7.71, 8.08, 0.46], [2.93, 9.28, 8.86], [10.1, 5.45, 6.28], [2.3, 6.73, 5.25], [1.64, 9.29, 3.64], [8.43, 1.5, 2.96], [2.57, 5.38, 10.33], [9.35, 1.6, 9.04], [3.04, 2.17, 5.16], [7.99, 9.16, 6.09], [1.56, 1.44, 8.16], [4.84, 9.78, 2.14], [2.22, 9.82, 6.21], [7.26, 6.7, 8.18], [2.79, 0.55, 0.27], [3.22, 1.56, 2.45], [7.99, 0.29, 0.51], [0.15, 0.37, 1.17], [9.17, 4.06, 3.99], [4.3, 6.38, 8.62], [8.32, 3.18, 0.73], [6.63, 3.08, 9.21], [9.77, 10.26, 4.4], [1.99, 8.26, 1.07], [0.51, 9.65, 9.33], [1.46, 6.21, 7.95], [5.12, 4.8, 1.12], [4.24, 1.27, 8.16], [5.46, 0.25, 10.12], [1.08, 6.28, 2.81], [8.27, 6.87, 5.01], [6.02, 0.48, 4.87], [9.52, 7.25, 7.87], [6.28, 4.76, 3.98], [4.06, 2.88, 10.3], [5.38, 3.22, 6.58], [1.61, 2.88, 0.3], [7.53, 4.68, 6.09], [5.45, 6.56, 6.24], [3.96, 4.84, 5.37]]}}, "density": {"method": "The volume that VASP's r²SCAN+rVV10 gave after the learned potential's quench.", "known_error": "It was 4% from the measured density (root mean square) in 45 oxide glasses and dense films.", "g_per_cm3": 3.62}, "thermal_conductivity": {"method": "Calculated by the harmonic theory of Allen and Feldman, in r²SCAN+rVV10 without spin, by our plane-wave PAW DFT code. That relaxed the cell's atoms again at its volume, to 0.003 eV/Å, and found its force constants by perturbation theory, at 500 eV and Γ. They were interpolated to 4×4×4 wavevectors, with the long-ranged forces of the Born charges. A mode's diffusivity sums its couplings to the others by the heat flux, and we gave that sum's delta function a Gaussian's standard deviation of 1.5 meV, which is four spacings of the lower half of the modes. The modes have Bose–Einstein statistics, and the structure is frozen at every temperature. Anharmonicity, the long free paths of sound waves, any electrons' heat and a film's interfaces are left out.", "known_error": "It usually reads low, and it failed its check on films. For about 55 bulk oxide glasses at room temperature, it gave a median 0.8 of the measured value, and 0.65 to 1.1 for eight in ten. About a quarter of those were measured as diffusivities, which we multiplied by our own heat capacities. For 19 oxide and nitride films the median was 0.8 too, but that range was 0.5 to 1.6, and it predicted the changes between one laboratory's films no better than assuming none. In–Zn and In–Ga–Zn oxides read 0.45 to 0.75, and no oxide of Hf or Zr could be checked. Other temperatures are nearly unchecked, and the cold values can be much lower still, as Si₃N₄'s was at 100 K.", "at_300_k_w_per_m_k": 1.25, "along_x_y_and_z_at_300_k_w_per_m_k": [1.39, 1.13, 1.23], "by_temperature_w_per_m_k": {"100 K": 0.476, "150 K": 0.752, "200 K": 0.969, "250 K": 1.13, "300 K": 1.25, "400 K": 1.41, "500 K": 1.5, "600 K": 1.55}}, "dielectric_response": {"method": "Perturbation theory in r²SCAN+rVV10 by our DFT code, on a shifted 2×2×2 mesh, with the ions' part from the harmonic modes at Γ. One soft mode can dominate that part in a cell.", "known_error": "These weren't themselves checked against measurements. In 356 oxide cells both constants were a median 2% above those of a method in VASP, whose static constant erred by about 25% against measured oxides. That one was 1.6 to 1.8 times too high for five of nine films with much La or Zr, and only 0.4 to 0.6 of the four highest measured constants, those of Nb₂O₅, SrTa₂O₆, LaLuO₃ and a bismuth borate.", "electronic_dielectric_constant": 2.98, "static_dielectric_constant": 11.5, "mean_born_charges_e": {"Al": 2.75, "La": 3.98, "O": -1.92}}, "run_times": ["r²SCAN+rVV10 relaxation, perturbation theory with a field and Allen–Feldman sums in our DFT code (100 atoms): 348 s on 16 vCPUs (AMD EPYC)."]}